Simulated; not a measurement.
{"formula": "PtZnSb", "space_group": "F-43m", "property": "orbital make-up of the electronic states", "method": {"name": "r²SCAN, with Löwdin's projections of the states", "program": "our DFT code", "known_error": "In our tests on 61 crystals, our DFT code and VASP agreed within 0.05 eV on a centre and 1 point on a share nine times in ten, but another choice of orbitals often changes a share by 10 to 60% of itself, and typically moves a centre by 0.1 eV, or by 0.3 for an early metal's d and 0.7 for a metal's p."}, "notes": ["Our DFT code projects the states on free atoms' orbitals, made orthogonal by Löwdin's method, and our own script averages over energy, so counts and shares are approximate.", "A shell's centre is the mean energy of the middle 80% of its filled states, over all its element's atoms, and its marks are the means around their 10% and 90% points. Its count includes its share of the bonds, so a formally empty shell has one too.", "In our tests against measurement (in arXiv:1505.05245 and arXiv:2007.11150), r²SCAN put the d states of Zn and Cd 1.6 to 3.2 eV too high.", "Energies are from the Fermi level, and states are counted down to −12 eV, or −17 for Zn 3d, Sb 5s and Sb 5p. A shell may have gaps between its marks, so its centre is a mean and needn't be a level. Weight in a distant band can pull a mark far out, and the centre too.", "Densities of states are of both spins, and are converged to about 5%, except beside narrow peaks and in dips. Those at the Fermi level are averaged over about 0.1 eV, so beside a steep edge they take in its tail.", "The rest of the states lies in shells that aren't named, such as most elements' outer s, or in no orbital, as between the atoms. Most metals' empty p shells aren't projected on, so their neighbours' counts and shares take in part of that weight.", "These states are calculated without spin–orbit coupling, which would split Pt 5d and Sb 5p."], "structure": {"cell": {"a": 6.193}, "sites": [["Pt", "4a", 0, 0, 0], ["Zn", "4c", 0.25, 0.25, 0.25], ["Sb", "4d", 0.75, 0.75, 0.75]], "relaxed_in": "r²SCAN", "starting_structure": "a calculated one from the Alexandria database"}, "values": {"filled_shells": {"Pt 5d": {"electrons_per_atom": 9.2, "centre_eV": -3.81, "lower_mark_eV": -5.9, "upper_mark_eV": -1.9}, "Zn 3d": {"electrons_per_atom": 10.0, "centre_eV": -7.37, "lower_mark_eV": -7.6, "upper_mark_eV": -6.8}, "Sb 5s": {"electrons_per_atom": 1.8, "centre_eV": -9.81, "lower_mark_eV": -11.4, "upper_mark_eV": -2.8}, "Sb 5p": {"electrons_per_atom": 3.6, "centre_eV": -3.93, "lower_mark_eV": -7.0, "upper_mark_eV": -0.7}}, "states_at_the_fermi_level_per_eV_per_atom": 0.33, "mean_states_per_eV_per_atom_in_ranges_from_the_fermi_level": {"−1.5 to 0 eV": 0.45, "−0.3 to 0 eV": 0.34, "0 to 0.3 eV": 0.32, "0 to 1.5 eV": 0.21}, "shares_at_the_fermi_level_percent": {"Sb 5p": 52, "Pt 5d": 22, "Sb 5s": 3, "Zn 3d": 1, "the rest": 22}, "states_at_the_fermi_level_per_eV_per_atom_of_its_element": {"Pt 5d": 0.21, "Zn 3d": 0.012, "Sb 5s": 0.027, "Sb 5p": 0.51}}, "ground_state": {"method": "r²SCAN", "program": "our DFT code", "energy_above_hull_meV_per_atom": 55, "magnetic_order": "none"}, "notes_on_the_results": {"notes": ["Within 1.5 eV of the Fermi level the density of states, per eV and atom and averaged over about 0.1 eV, is highest (0.52) at −1.40 eV. Within 1.5 eV of the Fermi level it is lowest (0.15) at +1.05 eV."]}, "run_times": {"this_property": ["Our DFT code, r²SCAN single point with density of states (3 atoms, 10×10×10 k-mesh, 18×18×18 k-mesh for the density of states): 19 s on 4 vCPUs (AMD EPYC)."]}}